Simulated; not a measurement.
{"formula": "RaYbSi4N7", "space_group": "P6_3mc", "property": "band gap", "method": {"name": "HSE06, without phonons or spin–orbit coupling", "program": "dft", "known_error": "We have no test on such magnets, and in our tests on 44 magnetic insulators of 3d metals HSE06 missed the measured gap by 0.7 eV on average."}, "notes": ["Whether the gap is direct is judged in the zone of the magnetic cell, which is twice as large as the crystal's primitive cell and folds its bands.", "Spin–orbit coupling, which is left out, splits a partly filled f shell, and may change this gap markedly.", "The remaining notes are on the crystal's structure and ground state.", "Nearly all the compounds of Ra from which the hull is built are copies of like elements' compounds, so a missing competing phase is likelier than usual.", "r²SCAN binds trivalent Yb too weakly, by about 0.6 eV for each Yb atom beyond its usual error, and divalent YbCl₂ by 0.4, in our tests against measurement. It also puts Yb's filled 4f levels too high, which narrows the gap of a compound of divalent Yb or closes it.", "r²SCAN can choose the wrong magnetic order, or give one to a crystal that really has none."], "caution": "The crystal's structure or ground state is in some doubt; see the notes after the results.", "values": {"band_gap_eV": 3.54, "gap_type": "indirect, but nearly direct", "least_direct_gap_eV": 3.56, "band_gap_with_spin_orbit_eV": null}, "structure": {"cell": {"a": 6.055, "c": 9.87}, "sites": [["Ra", "2b", "1/3", "2/3", 0], ["Yb", "2b", "1/3", "2/3", 0.3741], ["Si", "2a", 0, 0, 0.4523], ["Si", "6c", 0.1743, 0.8257, 0.6844], ["N", "2a", 0, 0, 0.261], ["N", "6c", 0.1533, 0.8467, 0.5117], ["N", "6c", 0.4881, 0.5119, 0.7378]], "relaxed_in": "r²SCAN", "starting_structure": "a guess, made by putting other elements into another crystal's structure, with its cell estimated from like compounds, by learned potentials and a fit to DFT's volumes"}, "ground_state": {"method": "r²SCAN", "program": "dft", "energy_above_hull_meV_per_atom": 0, "band_gap_eV": 0.48, "band_gap_with_spin_orbit_eV": 0.52, "magnetic_order": "antiferromagnetic"}, "notes_on_the_results": {"notes": ["HSE06 with spin–orbit coupling isn't set up here for magnets. The change that the coupling makes in r²SCAN would leave a gap of 3.58 eV, but what it does to this partly filled shell there needn't hold in HSE06.", "The remaining notes are on the crystal's structure and ground state.", "The ground state's band edges weren't searched for again with spin–orbit coupling, so its gap with that may be too wide."]}, "run_times": {"this_property": ["HSE06 single point with band energies (52 atoms, 8 k-points, bands at 3 k-points, spin-polarised): 56 min on 32 vCPUs (Intel Xeon)."]}}